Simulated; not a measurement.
{"formula": "Mg3Sn2", "space_group": "R-3c", "property": "plasma frequency and Fermi velocity", "method": {"name": "r²SCAN", "program": "The DFT code and BoltzTraP2 26.3.1", "known_error": "In our tests on 28 metals, its plasma frequencies missed the measured ones by 13% in the median and were mostly too high, most of all in the magnets Fe and FeSn, at 1.7 and 2.6 times the measured."}, "notes": ["BoltzTraP2 interpolated the bands from 781 irreducible k-points. The sums over the Fermi surface are at 300 K, without spin–orbit coupling. The plasma frequency is Drude's, unscreened. All electrons are taken to have one mean free path λ, which isn't calculated. Correlations that make electrons heavier are left out.", "The remaining notes are on the crystal's structure and ground state.", "r²SCAN puts grey tin, the reference for Sn, about 0.1 eV per atom too far below white tin, the metal (against the real difference in Mehl et al., arXiv:2010.07168). So a metal's formation energy can be about 0.1 eV too high for each Sn atom, as our fit to measured intermetallics also finds, with a wide scatter. That changes its energy above the hull only where elemental Sn is a competing phase."], "structure": {"cell": {"a": 7.992, "c": 13.614}, "sites": [["Mg", "18e", 0.2828, 0, 0.25], ["Sn", "12c", 0, 0, 0.1088]], "relaxed_in": "r²SCAN", "starting_structure": "a calculated one from the Alexandria database"}, "values": {"plasma_frequency_eV": 2.61, "rms_fermi_velocity_1e5_m_per_s": 6.45, "resistivity_times_mean_free_path_1e-16_ohm_m2": 53.8, "lowest_plasma_frequency_eV": 1.68, "highest_plasma_frequency_eV": 3.85, "resistivity_times_mean_free_path_along_best_axis_1e-16_ohm_m2": 31.5, "resistivity_times_mean_free_path_along_worst_axis_1e-16_ohm_m2": 83.0}, "ground_state": {"method": "r²SCAN", "program": "dft", "energy_above_hull_meV_per_atom": 86, "magnetic_order": "none"}, "notes_on_the_results": {"notes": ["The plasma frequency is 1.68 eV in the ab plane and 3.85 along c, with a root mean square of 2.61. On their own k-mesh, these sums have 0.16 states per eV and atom at the Fermi level.", "The resistivity times λ is 83.0 × 10⁻¹⁶ Ω m² in the ab plane and 31.5 along c, with a harmonic mean of 53.8."]}, "run_times": {"this_property": ["r²SCAN single point with band energies (10 atoms, 175 k-points, bands at 44 k-points): 17 s on 4 vCPUs (AMD EPYC).", "r²SCAN single point with band energies, 6 runs (10 atoms, 175 k-points): from 8 s (bands at 116 k-points) to 23 s (bands at 781 k-points) on 16 vCPUs (AMD EPYC), summing to 1.7 min.", "BoltzTraP2, band interpolation and Boltzmann transport, 4 runs (10 atoms): from 5 s (6 bands, 44 irreducible k-points) to 9 s (7 bands, 781 irreducible k-points) on 4 vCPUs (AMD EPYC), summing to 30 s.", "Together these used 31 vCPU-minutes."]}}